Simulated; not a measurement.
{"series": "Substitutes for C, and its vacancy, at the Frank partial of interstitial type in diamond", "what_changes": "the defect", "about": "These values are gathered from the members' own records, and the series may have further members that aren't given here. A pair of members is compared in the methods that have both. The methods disagree on it if two put it in opposite orders, each by more than any stated margin, and it's otherwise too close to tell if one is within that margin. Signs are counted likewise. A percentage is null where the mean size is within the margin. Agreement between methods doesn't show that they're right.", "quantities": [{"quantity": "the binding energy at the best place found, with the Fermi level at mid-gap unless a note says otherwise, in eV (positive for attraction)", "methods_and_checks": ["Plane-wave PAW DFT, on periodic arrays of dislocations 1 to 4 nm apart. r²SCAN relaxed the structures, and the other methods are single points. This kind of calculation missed its small check against measurements. In Si, r²SCAN binds neutral O 44% and neutral B 90% more strongly than measured, and neutral Au 53% more weakly, though measurements average over sites. A weaker check of sites, mostly against images of nitride alloys, passed with 9 of 10: in eight cases in GaN, AlN and diamond (four from one experiment) r²SCAN puts the solute on the observed side of the core, as its size alone would, and in GaN it picks the dislocation that gathers more Al, but not the one that gathers more Mg. Binding energies in other hosts, and the charge levels, are unchecked."], "members": [{"member": "vacancy", "note": "Its charge is 0 at the core and −1 in the perfect crystal.", "r²SCAN": 6.22, "HSE06": 6.67, "dielectric-dependent r²SCAN hybrid": 6.32}, {"member": "B", "note": "Its charge is −1 at the core and −1 in the perfect crystal.", "r²SCAN": 1.08, "HSE06": 1.12, "dielectric-dependent r²SCAN hybrid": 1.13}, {"member": "N", "note": "Its charge is 0 at the core and +1 in the perfect crystal.", "r²SCAN": 2.07, "HSE06": 1.94, "dielectric-dependent r²SCAN hybrid": 2.15}, {"member": "O", "r²SCAN": 5.85, "HSE06": 6.14, "dielectric-dependent r²SCAN hybrid": 5.97}, {"member": "Al", "note": "Its charge is −1 at the core and −1 in the perfect crystal.", "r²SCAN": 4.72, "HSE06": 4.7, "dielectric-dependent r²SCAN hybrid": 4.77}, {"member": "Si", "r²SCAN": 3.38, "HSE06": 3.41, "dielectric-dependent r²SCAN hybrid": 3.43}, {"member": "S", "note": "Its charge is 0 at the core and +1 in the perfect crystal.", "r²SCAN": 5.42, "HSE06": 5.22, "dielectric-dependent r²SCAN hybrid": 5.35}, {"member": "Ti", "r²SCAN": 7.26, "HSE06": 7.17, "dielectric-dependent r²SCAN hybrid": 7.29}, {"member": "Co", "note": "Its charge is −1 at the core and 0 in the perfect crystal.", "r²SCAN": 5.04, "HSE06": 5.0, "dielectric-dependent r²SCAN hybrid": 5.05}, {"member": "Ni", "note": "Its charge is 0 at the core and −1 in the perfect crystal.", "r²SCAN": 6.06, "HSE06": 6.17, "dielectric-dependent r²SCAN hybrid": 6.03}, {"member": "Ge", "r²SCAN": 3.98, "HSE06": 4.02, "dielectric-dependent r²SCAN hybrid": 4.04}, {"member": "As", "note": "Its charge is 0 at the core and +1 in the perfect crystal.", "r²SCAN": 4.07, "HSE06": 3.78, "dielectric-dependent r²SCAN hybrid": 4.06}, {"member": "Sn", "r²SCAN": 6.36, "HSE06": 6.29, "dielectric-dependent r²SCAN hybrid": 6.41}, {"member": "W", "r²SCAN": 8.08, "HSE06": 8.11, "dielectric-dependent r²SCAN hybrid": 8.03}], "agreement": {"margin": 0.03, "all methods": {"on_each_member's_sign": {"agree": 14, "disagree": 0}, "on_each_pair's_order": {"agree": 88, "disagree": 2, "too_close_to_tell": 1}}, "HSE06 against r²SCAN": {"on_each_member's_sign": {"agree": 14, "disagree": 0}, "on_each_pair's_order": {"agree": 88, "disagree": 2, "too_close_to_tell": 1}, "mean_difference": 0.0107, "mean_absolute_difference_as_percent_of_the_mean_size": 2.6, "mean_absolute_difference_in_changes_between_members_as_percent_of_their_mean_size": 9.2}, "dielectric-dependent r²SCAN hybrid against r²SCAN": {"on_each_member's_sign": {"agree": 14, "disagree": 0}, "on_each_pair's_order": {"agree": 90, "disagree": 0, "too_close_to_tell": 1}, "mean_difference": 0.0314, "mean_absolute_difference_as_percent_of_the_mean_size": 1.1, "mean_absolute_difference_in_changes_between_members_as_percent_of_their_mean_size": 2.9}}}]}